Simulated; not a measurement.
{"material": "amorphous SiO₂/largely crystalline HfO₂ with an oxide layer of 75% Dy and 25% Rb", "family": "dipole layers between amorphous silica and largely crystalline hafnia", "design": {"dopant": "Rb", "codopant": "Dy", "share": 75}, "added_cations_1e14_per_cm2": {"Dy": 5.44, "Rb": 1.81}, "method": "Learned potentials made this structure. NEP89 quenched the two films, and PET-MAD relaxed them, and then, with every mass set to 25 u, melted the middle of the stack at 5000 K, held it at 3200 K for 4.5 ps, cooled it to 1400 K in 9 ps and then to 100 K, and relaxed it. r²SCAN in our DFT code at 500 eV (PAW, Γ point, dipole correction) then relaxed it for up to 12 steps, towards 0.12 eV/Å. Atoms tagged 0 stayed where the potentials put them, and those tagged 2 moved as one body. The undoped stacks' and crystalline oxides' values were calculated beforehand in our DFT code, with the same PAW files. A threshold shift is the vacuum step of a blank, which is the same stack with a layer of HfO₂, less this stack's. The learned potential is poor for open 4f shells, so it melted Y in place of Dy, and only the DFT relaxation tells the two apart. There Dy is trivalent, with its 4f electrons held in the core, so their levels are left out of the gap.", "check_against_measurements": "This method missed its check: for six elements, differences between mean shifts were 0.32 V off, where 0.25 was allowed and predicting no change gives 0.44. That supports a large change's direction, and not its size. The other quantities are unchecked. Measured with Dy alone, in other stacks: about −0.25 V from a 1 nm cap, of which an unknown share reached the interface (Van Elshocht et al., Journal of Vacuum Science and Technology B 27, 209, 2009). No measured shift was compared for Rb.", "limits": "There is no silicon channel, gate metal or fixed charge, and the layer was put at the interface by hand. The potentials have no explicit long-range electrostatics. PET-MAD's energies favour large dipoles more than r²SCAN's do, so it probably exaggerates differences between layers. The slab's free faces can set its gap. The melt's height is fixed by an assumed volume for each oxide, which the added thickness mostly repeats.", "note": "This is one small glass. Its step scatters from glass to glass by 0.6 to 1.2 V, depending on the layer, so only the mean of many is a prediction. A state's shares are as our DFT code divides it among the atoms, and another division would give other shares.", "caution": "Some of these results are doubtful; see the notes after them.", "zero_of_the_shifts": "The blank only adds HfO₂ to HfO₂, which should shift nothing, yet its vacuum step lies 0.26 ± 0.05 V from that of the stack with no layer, for an unknown cause. So the zero of these shifts is unsure by about that much, and those from the blank were mostly more negative than the measured ones.", "threshold_shift_of_all_cells_V": {"mean": -0.789, "standard_error": 0.092, "cells": 127, "mean_from_the_stack_with_no_layer": -0.521}, "r2SCAN": {"vacuum_step_hafnia_less_silica_eV": -2.648, "slab_gap_eV": 1.102, "highest_filled_state_shares": {"Si": 0.04, "O": 0.94, "Hf": 0.0, "Rb": 0.02, "Dy": 0.0}, "lowest_empty_state_shares": {"Si": 0.0, "O": 0.4, "Hf": 0.6, "Rb": 0.0, "Dy": 0.0}, "threshold_shift_V": 1.043, "largest_force_left_eV_per_angstrom": 0.068, "dopants": {"Dy": {"effective_coordination_number": 4.51, "oxygen_bond_angstrom": 2.207, "share_of_its_oxygens_on_Si": 0.43, "share_of_its_oxygens_on_Hf": 0.57}, "Rb": {"effective_coordination_number": 4.99, "oxygen_bond_angstrom": 2.89, "share_of_its_oxygens_on_Si": 0.85, "share_of_its_oxygens_on_Hf": 0.08}}, "Si_O_Si_bridges": 41, "oxygens_on_one_Si": 14, "O_O_bonds": 0}, "structure_from_the_learned_potentials": {"cell_angstrom": [10.5, 10.5, 30.0], "elements": "Si Si O O Si O O Si O Si Si Si O O O O Si Si O O O O Si O O O O O Si O Si O O O O O Si O Si O Si O O O O O O O O O Si O Si Si Si Si O Si O O O O O Si Si O O O O O O Si O Hf O Hf O O O O O O O O O Hf O Hf Hf O O O O O O Hf Hf O Hf Hf O O O O O O Hf Hf O Hf Hf Hf O O Hf O Hf O O Hf O Hf O O Hf Hf O Hf O O O O O O Hf O O O O Hf O Hf O O O Rb Rb O O O O Dy O Dy O Dy O Dy Dy O O Dy", "tags": "011000010001101000101101010110100101011010111000000101110001111011010101222121111121211212211212111121122221112122212222222212112221112211221111111111111111111111", "positions_angstrom": [[4.136, 7.156, 6.682], [6.651, 9.935, 11.523], [7.626, 2.746, 11.454], [8.192, 3.64, 9.0], [0.783, 10.255, 6.334], [3.46, 0.611, 9.366], [5.888, 6.121, 8.9], [4.431, 7.846, 12.265], [10.328, 5.417, 8.279], [1.398, 2.364, 6.827], [1.23, 7.497, 6.253], [8.856, 8.52, 16.993], [8.016, 9.093, 11.275], [1.045, 3.868, 6.403], [6.151, 3.012, 15.012], [9.166, 0.664, 9.199], [3.33, 0.616, 7.758], [4.938, 7.411, 9.297], [5.123, 7.48, 13.649], [4.761, 0.127, 7.219], [6.894, 0.503, 12.8], [9.658, 4.986, 14.087], [5.347, 4.935, 7.878], [2.953, 0.361, 12.083], [4.253, 4.158, 8.788], [8.003, 2.969, 16.891], [7.31, 9.97, 7.435], [1.303, 6.609, 10.332], [9.175, 7.948, 11.342], [4.71, 5.647, 6.563], [8.679, 3.529, 10.532], [0.608, 2.029, 8.208], [0.932, 1.259, 5.698], [1.015, 0.658, 10.442], [3.703, 7.352, 8.241], [4.634, 5.097, 14.867], [5.804, 9.42, 7.503], [5.087, 2.437, 12.277], [8.593, 5.39, 12.908], [8.168, 1.87, 7.053], [10.485, 1.506, 9.576], [9.794, 10.191, 6.93], [6.352, 0.669, 10.487], [9.768, 7.261, 16.481], [2.338, 8.988, 10.3], [0.265, 6.257, 5.81], [1.03, 7.616, 7.882], [5.348, 8.243, 6.435], [2.071, 10.156, 7.352], [5.714, 8.797, 9.007], [7.937, 3.423, 7.427], [10.093, 2.721, 10.565], [8.584, 0.428, 7.677], [2.537, 0.077, 10.581], [6.208, 4.683, 14.669], [1.654, 7.912, 11.276], [6.418, 3.913, 7.25], [10.377, 4.962, 6.716], [2.784, 7.264, 5.825], [4.569, 7.045, 10.843], [0.186, 8.45, 11.846], [8.986, 4.843, 11.409], [8.644, 6.99, 12.541], [0.256, 6.779, 9.047], [6.409, 1.763, 11.743], [7.055, 4.921, 13.28], [2.973, 2.084, 7.129], [9.447, 7.428, 9.808], [0.846, 8.879, 5.483], [2.76, 7.698, 12.468], [8.918, 4.305, 6.472], [6.435, 2.647, 16.594], [3.554, 0.347, 24.453], [10.174, 7.344, 22.99], [6.04, 2.095, 22.69], [8.975, 5.472, 20.257], [6.038, 5.594, 22.697], [6.146, 1.113, 17.064], [4.679, 9.395, 18.597], [10.468, 2.23, 18.821], [4.458, 7.403, 20.628], [3.268, 1.48, 18.322], [0.789, 9.093, 22.697], [4.824, 7.306, 16.92], [0.787, 5.595, 22.703], [0.856, 7.162, 18.173], [5.578, 2.16, 19.549], [2.261, 2.095, 24.082], [6.148, 0.349, 19.002], [8.803, 3.843, 24.458], [8.764, 2.1, 22.494], [4.508, 5.628, 18.803], [9.916, 0.29, 20.92], [3.517, 2.102, 22.498], [7.062, 6.033, 19.461], [10.174, 3.845, 22.987], [3.582, 1.99, 20.308], [2.326, 0.448, 20.591], [3.975, 5.406, 16.751], [9.236, 2.148, 20.332], [6.039, 9.094, 22.694], [9.668, 8.746, 18.456], [8.147, 0.755, 19.117], [3.515, 9.093, 22.501], [3.552, 3.844, 24.456], [8.761, 5.594, 22.501], [2.26, 5.593, 24.086], [3.316, 9.29, 20.313], [4.156, 10.117, 15.285], [8.879, 9.18, 20.304], [2.26, 9.093, 24.085], [1.688, 2.691, 17.783], [8.803, 0.347, 24.448], [8.801, 7.344, 24.46], [7.509, 9.093, 24.082], [7.845, 3.643, 19.956], [10.177, 0.345, 22.981], [6.362, 3.843, 24.508], [3.512, 5.594, 22.5], [7.511, 2.095, 24.078], [3.552, 7.344, 24.455], [4.927, 0.345, 22.983], [6.364, 0.346, 24.508], [1.112, 3.843, 24.514], [3.206, 5.492, 20.398], [7.509, 5.593, 24.085], [9.9, 5.62, 18.519], [6.014, 4.14, 19.36], [1.114, 0.346, 24.508], [1.111, 7.346, 24.517], [6.361, 7.345, 24.51], [7.058, 5.488, 15.781], [2.804, 3.768, 16.497], [4.85, 0.188, 20.798], [4.923, 3.844, 22.982], [8.763, 9.091, 22.5], [4.71, 3.993, 20.908], [9.629, 7.366, 20.818], [0.789, 2.096, 22.694], [4.924, 7.342, 22.984], [0.153, 3.415, 16.363], [5.774, 7.525, 18.776], [1.66, 6.486, 19.876], [10.129, 3.92, 20.928], [2.486, 3.65, 19.622], [3.16, 4.188, 11.04], [10.447, 0.661, 13.122], [8.944, 9.877, 16.13], [2.084, 8.78, 18.641], [2.155, 2.647, 13.787], [7.246, 8.204, 17.225], [3.862, 1.366, 13.709], [5.528, 3.784, 17.404], [2.933, 10.201, 17.122], [2.105, 6.296, 16.86], [9.466, 1.279, 17.086], [1.199, 0.959, 16.76], [1.391, 4.213, 14.815], [5.676, 8.555, 15.398], [6.957, 8.977, 19.812], [5.246, 9.213, 11.842], [9.052, 5.039, 16.435]]}, "structure_after_r2SCAN": {"cell_angstrom": [10.5, 10.5, 30.0], "elements": "Si Si O O Si O O Si O Si Si Si O O O O Si Si O O O O Si O O O O O Si O Si O O O O O Si O Si O Si O O O O O O O O O Si O Si Si Si Si O Si O O O O O Si Si O O O O O O Si O Hf O Hf O O O O O O O O O Hf O Hf Hf O O O O O O Hf Hf O Hf Hf O O O O O O Hf Hf O Hf Hf Hf O O Hf O Hf O O Hf O Hf O O Hf Hf O Hf O O O O O O Hf O O O O Hf O Hf O O O Rb Rb O O O O Dy O Dy O Dy O Dy Dy O O Dy", "tags": "011000010001101000101101010110100101011010111000000101110001111011010101222121111121211212211212111121122221112122212222222212112221112211221111111111111111111111", "positions_angstrom": [[4.136, 7.156, 6.682], [6.55, 10.046, 11.344], [7.676, 2.768, 11.503], [8.192, 3.64, 9.0], [0.783, 10.255, 6.334], [3.46, 0.611, 9.366], [5.888, 6.121, 8.9], [4.364, 7.976, 12.164], [10.328, 5.417, 8.279], [1.398, 2.364, 6.827], [1.23, 7.497, 6.253], [8.671, 8.835, 16.573], [7.97, 9.276, 11.136], [1.045, 3.868, 6.403], [5.89, 3.24, 14.627], [9.166, 0.664, 9.199], [3.33, 0.616, 7.758], [4.938, 7.411, 9.297], [5.116, 7.758, 13.548], [4.761, 0.127, 7.219], [6.668, 0.572, 12.686], [9.451, 5.194, 13.874], [5.347, 4.935, 7.878], [2.932, 0.421, 12.058], [4.253, 4.158, 8.788], [7.806, 3.217, 16.459], [7.31, 9.97, 7.435], [1.248, 6.637, 10.368], [9.112, 8.113, 11.196], [4.71, 5.647, 6.563], [8.677, 3.55, 10.511], [0.608, 2.029, 8.208], [0.932, 1.259, 5.698], [0.993, 0.679, 10.436], [3.703, 7.352, 8.241], [4.403, 5.336, 14.436], [5.804, 9.42, 7.503], [5.02, 2.622, 12.008], [8.419, 5.568, 12.663], [8.168, 1.87, 7.053], [10.471, 1.528, 9.57], [9.794, 10.191, 6.93], [6.346, 0.814, 10.333], [9.561, 7.567, 16.071], [2.304, 9.024, 10.27], [0.265, 6.257, 5.81], [1.03, 7.616, 7.882], [5.348, 8.243, 6.435], [2.071, 10.156, 7.352], [5.714, 8.797, 9.007], [7.937, 3.423, 7.427], [10.095, 2.754, 10.56], [8.584, 0.428, 7.677], [2.514, 0.111, 10.562], [5.98, 4.923, 14.305], [1.589, 7.984, 11.252], [6.418, 3.913, 7.25], [10.377, 4.962, 6.716], [2.784, 7.264, 5.825], [4.517, 7.054, 10.833], [0.117, 8.548, 11.781], [8.941, 4.95, 11.253], [8.488, 7.154, 12.338], [0.256, 6.779, 9.047], [6.346, 1.877, 11.608], [6.867, 5.128, 12.949], [2.973, 2.084, 7.129], [9.439, 7.525, 9.708], [0.846, 8.879, 5.483], [2.702, 7.79, 12.442], [8.918, 4.305, 6.472], [6.233, 2.899, 16.196], [3.324, 0.686, 24.015], [9.944, 7.683, 22.552], [5.81, 2.434, 22.252], [8.757, 5.808, 19.82], [5.807, 5.933, 22.259], [5.961, 1.355, 16.655], [4.461, 9.72, 18.197], [10.273, 2.535, 18.412], [4.238, 7.716, 20.209], [3.082, 1.794, 17.884], [0.558, 9.432, 22.259], [4.678, 7.691, 16.494], [0.556, 5.934, 22.265], [0.65, 7.502, 17.744], [5.398, 2.469, 19.148], [2.031, 2.434, 23.644], [5.942, 0.655, 18.603], [8.572, 4.182, 24.02], [8.533, 2.439, 22.056], [4.303, 5.951, 18.339], [9.709, 0.625, 20.496], [3.286, 2.441, 22.06], [6.853, 6.347, 19.025], [9.943, 4.184, 22.548], [3.382, 2.312, 19.866], [2.134, 0.776, 20.158], [3.768, 5.838, 16.292], [9.027, 2.482, 19.897], [5.808, 9.433, 22.256], [9.491, 9.107, 18.018], [7.947, 1.052, 18.714], [3.284, 9.432, 22.063], [3.322, 4.183, 24.018], [8.53, 5.932, 22.063], [2.03, 5.932, 23.648], [3.108, 9.609, 19.896], [3.992, 10.493, 14.983], [8.671, 9.528, 19.863], [2.029, 9.432, 23.647], [1.487, 3.006, 17.374], [8.572, 0.686, 24.01], [8.571, 7.683, 24.022], [7.278, 9.432, 23.644], [7.653, 3.97, 19.469], [9.946, 0.684, 22.543], [6.131, 4.182, 24.069], [3.281, 5.932, 22.062], [7.28, 2.434, 23.64], [3.321, 7.682, 24.016], [4.696, 0.684, 22.545], [6.133, 0.685, 24.069], [0.881, 4.182, 24.075], [3.013, 5.818, 19.95], [7.278, 5.932, 23.646], [9.706, 5.943, 18.108], [5.806, 4.452, 18.908], [0.883, 0.684, 24.07], [0.881, 7.685, 24.079], [6.13, 7.684, 24.072], [6.817, 5.679, 15.458], [2.551, 4.209, 16.171], [4.639, 0.516, 20.384], [4.693, 4.183, 22.544], [8.532, 9.43, 22.061], [4.507, 4.329, 20.469], [9.428, 7.707, 20.376], [0.558, 2.435, 22.256], [4.693, 7.681, 22.546], [-0.043, 3.672, 15.992], [5.579, 7.845, 18.351], [1.452, 6.765, 19.422], [9.903, 4.256, 20.499], [2.281, 3.956, 19.2], [2.986, 4.276, 10.829], [10.417, 0.773, 13.079], [8.709, 10.173, 15.679], [1.86, 9.097, 18.264], [1.971, 2.888, 13.517], [7.079, 8.525, 16.869], [3.76, 1.72, 13.501], [5.323, 4.021, 17.004], [2.713, 10.493, 16.73], [1.92, 6.744, 16.401], [9.282, 1.565, 16.681], [0.987, 1.248, 16.354], [1.174, 4.498, 14.43], [5.623, 9.101, 15.081], [6.747, 9.29, 19.422], [5.143, 9.306, 11.588], [8.836, 5.299, 16.077]]}, "notes_on_the_results": {"known_limit": "Where our DFT code holds a lanthanide's 4f shell in the core, it uses pslibrary's PAW files with an added f projector. That projector was set by agreement with VASP, so a repeat in VASP isn't wholly independent. "}, "run_times": ["melt and quench of 2 cells with the learned potential PET-MAD, 64 runs (162 atoms): 2,013 to 7,165 s each on 4 vCPUs (AMD EPYC, Intel Xeon).", "r²SCAN relaxation in our DFT code, 127 runs (162 atoms): 134 to 1,082 s each on 16 vCPUs (AMD EPYC, Intel Xeon).", "HSE06 single point in our DFT code, 4 runs (162 atoms): 441 to 840 s each on 16 vCPUs (AMD EPYC, Intel Xeon)."]}